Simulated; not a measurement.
{"formula": "Ba3AsOCl", "space_group": "P2_1/m", "property": "Bader charges", "method": {"name": "r²SCAN+rVV10, with Bader's analysis of the density", "program": "our DFT code", "known_error": "In our tests on over 100 crystals, our DFT code's and VASP's mean charges of an element differed by 0.01 e in the median, and by about 0.3 e at most, in perchlorates, where our DFT code's match a calculation with all the electrons."}, "notes": ["Sites are numbered by element in the order of the structure's list, and are given only where an element's atoms differ by 0.05 e or more.", "A Bader charge is not an oxidation state: in a salt it's usually smaller, and in an alloy it also counts how the atoms share the space.", "Our own script averages the atoms' charges, and gives any maximum of the density on a bond between two like atoms of a non-metal or metalloid to those atoms.", "The remaining notes are on the crystal's structure and ground state.", "The gap in r²SCAN+rVV10 is typically 20 to 30% too narrow, by our tests."], "values": {"mean_charges_e": {"Ba": 1.38, "As": -1.83, "O": -1.43, "Cl": -0.87}, "charges_of_unlike_sites_e": {"Ba1": 1.32, "Ba2": 1.47, "Ba3": 1.34}, "mean_basin_volumes_Å3": {"Ba": 29.5, "As": 44.2, "O": 18.4, "Cl": 38.6}}, "structure": {"cell": {"a": 7.989, "b": 4.587, "c": 10.469, "beta": 98.47}, "sites": [["Ba", "2e", -0.017, 0.25, 0.3279], ["Ba", "2e", 0.3098, 0.25, 0.9432], ["Ba", "2e", 0.4786, 0.25, 0.3251], ["As", "2e", 0.2518, 0.25, 0.585], ["O", "2e", 0.5713, 0.25, 0.1105], ["Cl", "2e", 0.8498, 0.25, 0.8471]], "relaxed_in": "r²SCAN+rVV10", "starting_structure": "a calculated one from the Alexandria database"}, "ground_state": {"method": "r²SCAN+rVV10", "program": "our DFT code", "energy_above_hull_meV_per_atom": 62, "magnetic_order": "none"}, "run_times": {"this_property": ["Our DFT code, r²SCAN+rVV10 single point with Bader charges (12 atoms, 96 k-points): 12 s on 16 vCPUs (Intel Xeon)."]}}